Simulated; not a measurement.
{"subject": "A step of wet etching: the Ge–S bond of Ge(OH)₃–SGeH₃, attacked in water by HF with H₃O⁺, with 3 further water molecules", "context": "The cluster is a free molecule that stands for one site of sulfur-passivated germanium, with no lattice to hold it. The etchant is met in acidified HF. Clusters and etchants are crossed systematically, so this needn't be a workable etch, and one step's rate isn't a film's etch rate.", "cluster_smiles": "[OH][Ge:1]([OH])([OH])[S:2][GeH3]", "etchant_smiles": "[FH:3].[OH3+]", "numbered_atoms": "1 is the centre, 2 leaves it, and 3 or an atom like it attacks. Protons on N, O, S and halogens are free to move, so the names are of the starting forms.", "total_charge": 1, "method": {"search": "A learned potential (OrbMol-v2), with a correction for the solvent that we fitted to DFT, searched at random for the complexes, intermediates and saddles, with protons passing directly or by way of the other molecules. It kept only paths on which the named etchant breaks the named bond, though a water may bind the centre too, and which leave the cluster's other bonds whole. So an attack by another of the molecules, on another bond or on a capping group may be faster. Most of that search ran on a quicker network that we taught to copy the potential, which then refined the lowest. All structures are closed shells, so no path by way of radicals, or of the solid's own electrons and holes, was searched.", "structures_and_vibrations": "B3LYP-D4 in PySCF, in a C-PCM continuum of water with SMD's radii (but at least 2 Å for metals), then converged the lowest candidates, followed each saddle downhill to both its ends by relaxations in short steps, and gave the vibrations, by differences of its forces. Its basis is def2-SVP on H to F, and def2-TZVP on heavier atoms without the main groups' f functions, with diffuse functions on N, chalcogens and halogens. Every structure, vibration and energy here is from DFT or beyond. ", "energies": "Final energies are single points by PySCF, in the def2-TZVPD basis with density fitting, in SMD's continuum of water at 25 °C, with SMD18's radii for Br and I and at least 2 Å for each metal. Elements past Kr have def2's scalar-relativistic core potentials, and there is no other relativity, no spin–orbit coupling and no counterpoise correction. The second continuum is C-PCM, with 1.2 times the van der Waals radii (1.32 Å for H, and at least 2.4 Å for metals) and no surface tensions. The values in a vacuum are on the same structures. There most ions with two or more negative charges don't bind their last electrons, which only the basis holds in. CCSD(T) is a composite estimate of its basis limit in a vacuum, with ωB97M-V's solvation energy added: Hartree–Fock in quadruple zeta, MP2's correlation extrapolated from triple and quadruple zeta (both by PySCF), and Psi4's DLPNO-CCSD(T) less its local MP2 in triple zeta, with its normal cut-offs, but for a tight one on pairs and looser ones on triples. The bases are jun-cc-pV(n+d)Z for H, B to F and Al to Cl, cc-pwCVnZ for the d block, and aug-cc-pwCVnZ less its highest diffuse shell for the heavier p block, with core potentials from Cu on. The d block's outer cores and the heavier p block's d shells are correlated, and other cores are frozen. On 14 small reactions of ours, the local approximation was 0.014 eV (0.6% of their mean size) from canonical CCSD(T) on average, and at most 0.04 eV (3%), and bound every complex a little too weakly.", "charges_and_bond_orders": "Charges, Wiberg's bond orders (both in intrinsic atomic orbitals) and frontier levels are ωB97M-V's in SMD. Atoms are numbered by their lines in that point's own structure, and angles are in degrees.", "free_energies": "A free energy adds to each method's energy the zero-point and thermal terms of a rigid rotor and harmonic oscillator, with Grimme's free-rotor entropy for soft modes, at 1 mol/L. Each state is the lowest arrangement that was found for it, with no symmetry number or entropy of conformers, so values are for one bond. Changes of conformer and of hydrogen bonds, the moves of protons away from an intermediate's centre or within the reactants' and products' complexes, and a metal's uptake of water are all taken to be fast.", "barriers_and_rates": "The barrier is the largest rise in free energy along the path, from the separate reactants, their complex, or any intermediate that is reached before that rise's top. B3LYP-D4, with estimated thermal terms, judges which minima off the path are so reached. But where such a minimum seemed deep enough to raise the barrier, and its way in lay within about 30 kJ/mol of that top, ωB97M-V at 25 °C settles it for all methods. Every method's barrier is along the path that is lowest by ωB97M-V, which needn't be its own lowest. Rates are Eyring's, with no tunnelling or recrossing. The continuum is that of pure water at 25 °C at every temperature, which is a rough stand-in for a hot or concentrated bath, and its own entropy is counted in the energy. Bringing molecules together costs a gas's entropy here, so a barrier from the separate reactants probably grows too fast with temperature, by roughly 15 kJ/mol in 100 K, and these rates give no reliable activation energy."}, "known_errors": "These calculations missed their check against measurements, in every method. On 31 measured rates of molecules in water, ωB97M-V's barriers are 13 kJ/mol (17%) off on average, which is over a hundredfold in rate. It orders 49 of 53 clearly different pairs of molecules' rates rightly, but its differences are about as far off as the measured ones are large. Against 19 etch rates of Si, Ge and their compounds, each taken as one site's barrier, it's 27 kJ/mol (30%) off, and orders only 16 of 21 clear pairs rightly, so it doesn't predict selectivities. Its 22 activation energies are 30 kJ/mol (51%) too low on average. No molecule tested an oxidation, fluoride's attack on Si, or any bond of Si or Ge but Si–O, and nothing tested HfO₂, ZrO₂, a low-k film or any III–V compound but AlN. In our own tests, three new searches in place of the one, with an earlier and less thorough way of following them up, moved 102 barriers by 4 kJ/mol (6%) on average, 13 of them by over 10, and by at most 26. Converging and vibrating the structures again in a triple-zeta basis on every atom moved 21 smaller cases' barriers by 1.2 kJ/mol (1.4%) on average, and by at most 4. The forces leave out the grid's response. Adding it, on a finer grid, moved 34 structures' free energies by 0.3 kJ/mol on average (0.4% of a typical barrier), and by at most 3.", "separate_reactants": {"about": "The zero of every level is the cluster alone at 1 mol/L, and the etchant together with its waters at 1 mol/L, each in the continuum. That leaves out the coming together of HF and H₃O⁺ from a dilute bath, whose free energy is +21 kJ/mol by ωB97M-V at 1 mol/L, from three waters round each.", "cluster": {"centre": "Ge2", "centre's_charge": 1.52, "centre's_neighbours": [{"atoms": "Ge2–S5", "group": "S(Ge), which leaves", "length_ang": 2.2, "bond_order": 0.97, "charge": -0.47, "hydrogen_bonds_accepted": 0}, {"atoms": "Ge2–O1", "group": "OH", "length_ang": 1.785, "bond_order": 0.76, "charge": -0.87, "hydrogen_bonds_accepted": 0, "angle_from_the_leaving_atom": 116}, {"atoms": "Ge2–O3", "group": "OH", "length_ang": 1.785, "bond_order": 0.76, "charge": -0.87, "hydrogen_bonds_accepted": 0, "angle_from_the_leaving_atom": 117}, {"atoms": "Ge2–O4", "group": "OH", "length_ang": 1.79, "bond_order": 0.77, "charge": -0.87, "hydrogen_bonds_accepted": 0, "angle_from_the_leaving_atom": 103}], "highest_filled_eV": -9.666, "lowest_empty_eV": 0.459}, "etchant_with_its_waters": {"molecules": "HF + H₃O⁺ + 3 H₂O", "highest_filled_eV": -12.274, "imaginary_modes_counted_as_real_per_cm": ["30i"]}}, "mechanism": "associative: the centre takes a new group, and the bond breaks afterwards", "lowest_path_found": [{"point": "the reactants' complex", "molecules": "Ge₂H₆SO₃ + F⁻ + 2 H₃O⁺ + 2 H₂O", "free_energy_at_25_C_kJ_per_mol": {"ωB97M-V": 19.9, "PBE0-D3(BJ)": 11.7, "r²SCAN-D4": 13.6, "LC-ωPBE-D3(BJ)": 20.2, "ωB97M-V in C-PCM": 21.6}, "energy_without_thermal_terms_by_ωB97M-V_kJ_per_mol": -49.3, "centre": "Ge2", "centre's_charge": 1.53, "centre's_neighbours": [{"atoms": "Ge2–S5", "group": "S(Ge), which leaves", "length_ang": 2.19, "bond_order": 1.02, "charge": -0.44, "hydrogen_bonds_accepted": 0}, {"atoms": "Ge2–O1", "group": "OH", "length_ang": 1.791, "bond_order": 0.74, "charge": -0.81, "hydrogen_bonds_accepted": 1, "angle_from_the_leaving_atom": 112}, {"atoms": "Ge2–O3", "group": "OH", "length_ang": 1.784, "bond_order": 0.75, "charge": -0.82, "hydrogen_bonds_accepted": 1, "angle_from_the_leaving_atom": 117}, {"atoms": "Ge2–O4", "group": "OH", "length_ang": 1.799, "bond_order": 0.71, "charge": -0.81, "hydrogen_bonds_accepted": 1, "angle_from_the_leaving_atom": 114}]}, {"point": "saddle 1", "what": "Between the two ends of its descents, Ge2–F7 forms and H24 moves from F7 to O10.", "unstable_mode_per_cm": "179i", "that_mode_mostly_changes": ["F7–H24", "O10–H24", "Ge2–F7"], "free_energy_at_25_C_kJ_per_mol": {"ωB97M-V": 42.6, "PBE0-D3(BJ)": 44.2, "r²SCAN-D4": 36.0, "LC-ωPBE-D3(BJ)": 50.0, "ωB97M-V in C-PCM": 46.1}, "energy_without_thermal_terms_by_ωB97M-V_kJ_per_mol": -32.4, "note": "By ωB97M-V, with the thermal terms, it lies under a neighbouring minimum, and so is no barrier from that side.", "centre": "Ge2", "centre's_charge": 1.5, "centre's_neighbours": [{"atoms": "Ge2–S5", "group": "S(Ge), which leaves", "length_ang": 2.206, "bond_order": 0.98, "charge": -0.43, "hydrogen_bonds_accepted": 0}, {"atoms": "Ge2–O1", "group": "OH", "length_ang": 1.831, "bond_order": 0.66, "charge": -0.84, "hydrogen_bonds_accepted": 1, "angle_from_the_leaving_atom": 107}, {"atoms": "Ge2–O3", "group": "OH", "length_ang": 1.812, "bond_order": 0.7, "charge": -0.81, "hydrogen_bonds_accepted": 1, "angle_from_the_leaving_atom": 119}, {"atoms": "Ge2–O4", "group": "OH", "length_ang": 1.805, "bond_order": 0.71, "charge": -0.83, "hydrogen_bonds_accepted": 1, "angle_from_the_leaving_atom": 119}, {"atoms": "Ge2–F7", "group": "F", "length_ang": 2.285, "bond_order": 0.2, "charge": -0.58, "hydrogen_bonds_accepted": 1, "angle_from_the_leaving_atom": 80}], "other_changing_bonds": [{"atoms": "F7–H24", "length_ang": 1.168, "bond_order": 0.38}, {"atoms": "O10–H24", "length_ang": 1.182, "bond_order": 0.44}]}, {"point": "intermediate 1", "what": "an adduct", "molecules": "Ge₂H₆SO₃F⁻ + 2 H₃O⁺ + 2 H₂O", "free_energy_at_25_C_kJ_per_mol": {"ωB97M-V": 45.4, "PBE0-D3(BJ)": 47.3, "r²SCAN-D4": 36.4, "LC-ωPBE-D3(BJ)": 53.1, "ωB97M-V in C-PCM": 52.8}, "energy_without_thermal_terms_by_ωB97M-V_kJ_per_mol": -38.1, "centre": "Ge2", "centre's_charge": 1.51, "centre's_neighbours": [{"atoms": "Ge2–S5", "group": "S(Ge), which leaves", "length_ang": 2.224, "bond_order": 0.95, "charge": -0.45, "hydrogen_bonds_accepted": 0}, {"atoms": "Ge2–O1", "group": "OH", "length_ang": 1.866, "bond_order": 0.6, "charge": -0.85, "hydrogen_bonds_accepted": 1, "angle_from_the_leaving_atom": 102}, {"atoms": "Ge2–O3", "group": "OH", "length_ang": 1.832, "bond_order": 0.67, "charge": -0.81, "hydrogen_bonds_accepted": 1, "angle_from_the_leaving_atom": 121}, {"atoms": "Ge2–O4", "group": "OH", "length_ang": 1.819, "bond_order": 0.69, "charge": -0.83, "hydrogen_bonds_accepted": 1, "angle_from_the_leaving_atom": 121}, {"atoms": "Ge2–F7", "group": "F", "length_ang": 1.999, "bond_order": 0.35, "charge": -0.59, "hydrogen_bonds_accepted": 1, "angle_from_the_leaving_atom": 85}]}, {"point": "saddle 2", "what": "Between the two ends of its descents, H24 moves from O10 to S5.", "unstable_mode_per_cm": "535i", "that_mode_mostly_changes": ["O10–H24", "S5–H24"], "free_energy_at_25_C_kJ_per_mol": {"ωB97M-V": 69.3, "PBE0-D3(BJ)": 66.4, "r²SCAN-D4": 56.6, "LC-ωPBE-D3(BJ)": 71.5, "ωB97M-V in C-PCM": 71.2}, "energy_without_thermal_terms_by_ωB97M-V_kJ_per_mol": -1.2, "centre": "Ge2", "centre's_charge": 1.63, "centre's_neighbours": [{"atoms": "Ge2–S5", "group": "SH(Ge), which leaves", "length_ang": 2.428, "bond_order": 0.59, "charge": -0.31, "hydrogen_bonds_accepted": 0}, {"atoms": "Ge2–O1", "group": "OH", "length_ang": 1.812, "bond_order": 0.7, "charge": -0.83, "hydrogen_bonds_accepted": 1, "angle_from_the_leaving_atom": 88}, {"atoms": "Ge2–O3", "group": "OH", "length_ang": 1.824, "bond_order": 0.66, "charge": -0.81, "hydrogen_bonds_accepted": 1, "angle_from_the_leaving_atom": 92}, {"atoms": "Ge2–O4", "group": "OH", "length_ang": 1.796, "bond_order": 0.76, "charge": -0.87, "hydrogen_bonds_accepted": 0, "angle_from_the_leaving_atom": 87}, {"atoms": "Ge2–F7", "group": "F", "length_ang": 1.852, "bond_order": 0.5, "charge": -0.64, "hydrogen_bonds_accepted": 0, "angle_from_the_leaving_atom": 178}], "other_changing_bonds": [{"atoms": "S5–H24", "length_ang": 1.516, "bond_order": 0.66}, {"atoms": "O10–H24", "length_ang": 1.396, "bond_order": 0.27}], "other_imaginary_modes_counted_as_real_per_cm": ["26i"]}, {"point": "intermediate 2", "what": "an adduct", "molecules": "Ge₂H₇SO₃F + H₃O⁺ + 3 H₂O", "free_energy_at_25_C_kJ_per_mol": {"ωB97M-V": 48.5, "PBE0-D3(BJ)": 57.1, "r²SCAN-D4": 49.0, "LC-ωPBE-D3(BJ)": 54.1, "ωB97M-V in C-PCM": 40.0}, "energy_without_thermal_terms_by_ωB97M-V_kJ_per_mol": -16.3, "centre": "Ge2", "centre's_charge": 1.7, "centre's_neighbours": [{"atoms": "Ge2–S5", "group": "SH(Ge), which leaves", "length_ang": 2.596, "bond_order": 0.41, "charge": -0.19, "hydrogen_bonds_accepted": 0}, {"atoms": "Ge2–O1", "group": "OH", "length_ang": 1.799, "bond_order": 0.72, "charge": -0.83, "hydrogen_bonds_accepted": 1, "angle_from_the_leaving_atom": 83}, {"atoms": "Ge2–O3", "group": "OH", "length_ang": 1.791, "bond_order": 0.72, "charge": -0.82, "hydrogen_bonds_accepted": 1, "angle_from_the_leaving_atom": 87}, {"atoms": "Ge2–O4", "group": "OH", "length_ang": 1.785, "bond_order": 0.77, "charge": -0.86, "hydrogen_bonds_accepted": 0, "angle_from_the_leaving_atom": 82}, {"atoms": "Ge2–F7", "group": "F", "length_ang": 1.815, "bond_order": 0.55, "charge": -0.61, "hydrogen_bonds_accepted": 0, "angle_from_the_leaving_atom": 176}]}, {"point": "saddle 3", "what": "Between the two ends of its descents, Ge2–S5 breaks.", "unstable_mode_per_cm": "76i", "that_mode_mostly_changes": ["Ge2–S5"], "free_energy_at_25_C_kJ_per_mol": {"ωB97M-V": 47.9, "PBE0-D3(BJ)": 58.5, "r²SCAN-D4": 51.7, "LC-ωPBE-D3(BJ)": 54.9, "ωB97M-V in C-PCM": 40.6}, "energy_without_thermal_terms_by_ωB97M-V_kJ_per_mol": -15.5, "note": "By ωB97M-V, with the thermal terms, it lies under a neighbouring minimum, and so is no barrier from that side.", "centre": "Ge2", "centre's_charge": 1.78, "centre's_neighbours": [{"atoms": "Ge2–S5", "group": "SH(Ge), which leaves", "length_ang": 2.958, "bond_order": 0.21, "charge": -0.28, "hydrogen_bonds_accepted": 0}, {"atoms": "Ge2–O1", "group": "OH", "length_ang": 1.782, "bond_order": 0.75, "charge": -0.83, "hydrogen_bonds_accepted": 1, "angle_from_the_leaving_atom": 78}, {"atoms": "Ge2–O3", "group": "OH", "length_ang": 1.773, "bond_order": 0.76, "charge": -0.82, "hydrogen_bonds_accepted": 1, "angle_from_the_leaving_atom": 82}, {"atoms": "Ge2–O4", "group": "OH", "length_ang": 1.77, "bond_order": 0.79, "charge": -0.85, "hydrogen_bonds_accepted": 0, "angle_from_the_leaving_atom": 76}, {"atoms": "Ge2–F7", "group": "F", "length_ang": 1.786, "bond_order": 0.59, "charge": -0.59, "hydrogen_bonds_accepted": 0, "angle_from_the_leaving_atom": 177}]}, {"point": "the products' complex", "molecules": "GeH₃O₃F + GeH₄S + H₃O⁺ + 3 H₂O", "free_energy_at_25_C_kJ_per_mol": {"ωB97M-V": 36.0, "PBE0-D3(BJ)": 40.9, "r²SCAN-D4": 38.1, "LC-ωPBE-D3(BJ)": 40.7, "ωB97M-V in C-PCM": 43.5}, "energy_without_thermal_terms_by_ωB97M-V_kJ_per_mol": -27.9, "centre": "Ge2", "centre's_charge": 1.85, "centre's_neighbours": [{"atoms": "Ge2–S5", "group": "SH(Ge), which leaves", "length_ang": 4.393, "bond_order": 0, "charge": -0.34, "hydrogen_bonds_accepted": 1}, {"atoms": "Ge2–O1", "group": "OH", "length_ang": 1.757, "bond_order": 0.82, "charge": -0.85, "hydrogen_bonds_accepted": 0}, {"atoms": "Ge2–O3", "group": "OH", "length_ang": 1.777, "bond_order": 0.75, "charge": -0.81, "hydrogen_bonds_accepted": 1}, {"atoms": "Ge2–O4", "group": "OH", "length_ang": 1.742, "bond_order": 0.86, "charge": -0.87, "hydrogen_bonds_accepted": 0}, {"atoms": "Ge2–F7", "group": "F", "length_ang": 1.769, "bond_order": 0.61, "charge": -0.56, "hydrogen_bonds_accepted": 1}]}], "barrier": {"at_25_C_kJ_per_mol": {"ωB97M-V": 69.3, "PBE0-D3(BJ)": 66.4, "r²SCAN-D4": 56.6, "LC-ωPBE-D3(BJ)": 71.5, "ωB97M-V in C-PCM": 72.0}, "range_over_the_methods_kJ_per_mol": 15.4, "that_range_as_percent_of_ωB97M-V's_barrier": 22, "by_ωB97M-V_it_runs": "from the separate reactants to saddle 2", "its_parts_by_ωB97M-V_kJ_per_mol": {"energy_in_a_vacuum": -44.9, "the_continuum": 43.7, "zero_point_energy": 9.8, "thermal_enthalpy": -2.9, "minus_T_times_entropy": 63.6}, "the_same_rise_by_the_structures'_B3LYP-D4_kJ_per_mol": 68.2}, "rates": [{"celsius": 25, "barrier_by_ωB97M-V_kJ_per_mol": 69.3, "log10_of_the_rate_per_second_with_1_mol_per_L_of_etchant_with_its_parts_together": {"ωB97M-V": 0.7, "PBE0-D3(BJ)": 1.2, "r²SCAN-D4": 2.9, "LC-ωPBE-D3(BJ)": 0.3, "ωB97M-V in C-PCM": 0.2}}, {"celsius": 80, "barrier_by_ωB97M-V_kJ_per_mol": 81.0, "log10_of_the_rate_per_second_with_1_mol_per_L_of_etchant_with_its_parts_together": {"ωB97M-V": 0.9, "PBE0-D3(BJ)": 1.3, "r²SCAN-D4": 2.8, "LC-ωPBE-D3(BJ)": 0.6, "ωB97M-V in C-PCM": 0.6}}], "other_minima": [{"point": "intermediate 3", "what": "an adduct", "molecules": "Ge₂H₇SO₃F + H₃O⁺ + 3 H₂O", "free_energy_at_25_C_kJ_per_mol": {"ωB97M-V": 4.2, "PBE0-D3(BJ)": 12.6, "r²SCAN-D4": 6.2, "LC-ωPBE-D3(BJ)": 12.6, "ωB97M-V in C-PCM": -0.9}, "energy_without_thermal_terms_by_ωB97M-V_kJ_per_mol": -71.5, "centre": "Ge2", "centre's_charge": 1.53, "centre's_neighbours": [{"atoms": "Ge2–S5", "group": "S(Ge), which leaves", "length_ang": 2.216, "bond_order": 0.95, "charge": -0.47, "hydrogen_bonds_accepted": 0}, {"atoms": "Ge2–O1", "group": "OH", "length_ang": 1.82, "bond_order": 0.67, "charge": -0.81, "hydrogen_bonds_accepted": 1, "angle_from_the_leaving_atom": 121}, {"atoms": "Ge2–O3", "group": "OH", "length_ang": 1.794, "bond_order": 0.75, "charge": -0.87, "hydrogen_bonds_accepted": 0, "angle_from_the_leaving_atom": 123}, {"atoms": "Ge2–O4", "group": "OH₂", "length_ang": 2.046, "bond_order": 0.38, "charge": -0.7, "hydrogen_bonds_accepted": 0, "angle_from_the_leaving_atom": 87}, {"atoms": "Ge2–F7", "group": "F", "length_ang": 1.851, "bond_order": 0.5, "charge": -0.62, "hydrogen_bonds_accepted": 0, "angle_from_the_leaving_atom": 98}]}], "net_reaction": {"about": "That bond's reaction with the neutral reagent, between separate molecules in the continuum with no explicit water, each at 1 mol/L but for water, which is pure. Against eight measured equilibria, ωB97M-V's net reactions are 28 kJ/mol (109%) too favourable for the four in which HF replaces a borate's OH, and 6 (47%) off on average for the rest. Against the NBS tables (Wagman et al., J. Phys. Chem. Ref. Data 11, Suppl. 2, 1982), ωB97M-V in SMD hydrates a lone HF 14 kJ/mol (43%) too weakly, and a water 4 kJ/mol (16%) too strongly, which by itself makes the side with HF too high.", "smiles": "F + [OH][Ge]([OH])([OH])[S][GeH3] >> [OH][Ge]([OH])([OH])[F] + [SH][GeH3]", "free_energy_at_25_C_kJ_per_mol": {"ωB97M-V": -20.0, "PBE0-D3(BJ)": -11.8, "r²SCAN-D4": -21.0, "LC-ωPBE-D3(BJ)": -17.7, "CCSD(T)": -15.1, "ωB97M-V in C-PCM": -20.7}, "energy_without_thermal_terms_by_ωB97M-V_kJ_per_mol": -3.0}, "other_saddles_or_held_points": {"about": "These are the structures' own B3LYP-D4 energies, with no thermal terms, above the reactants' complex. None is on the paths above.", "list": [{"between": ["the reactants' complex", "intermediate 3"], "is_a_saddle": true, "energy_kJ_per_mol": 44.5, "changing_bonds_ang": ["O–H 1.50", "Ge–F 2.42", "F–H 1.20", "O–H 1.04", "O–H 1.16"]}, {"between": ["the products' complex", "intermediate 1"], "is_a_saddle": true, "energy_kJ_per_mol": 84.9, "changing_bonds_ang": ["Ge–S 3.25"]}, {"between": ["intermediate 3", "intermediate 2"], "is_a_saddle": true, "energy_kJ_per_mol": 88.4, "changing_bonds_ang": ["O–H 1.44", "S–H 1.54", "O–H 1.35", "O–H 1.06"]}, {"between": ["the reactants' complex", "intermediate 2"], "is_a_saddle": true, "energy_kJ_per_mol": 92.1, "changing_bonds_ang": ["Ge–F 1.92", "S–H 1.55", "O–H 1.33"]}]}, "starts_in_the_search": 9519, "series": ["Ge(OH)₃ bound to a bridge or a halogen, in which what changes is the group that leaves", "Ge(OH)₃–SGeH₃ with each etchant"], "structures_ang": {"the separate cluster": ["O -0.268 1.751 0.794", "Ge 0.867 0.628 -0.005", "O 1.536 -0.147 1.457", "O 2.142 1.496 -0.912", "S -0.013 -0.709 -1.515", "Ge -1.829 -1.496 -0.367", "H -0.791 2.261 0.155", "H 2.178 -0.843 1.243", "H 2.699 2.042 -0.332", "H -1.344 -2.040 0.982", "H -2.348 -2.597 -1.298", "H -2.829 -0.345 -0.203"], "the reactants' complex": ["O 1.258 -0.631 1.911", "Ge 0.098 0.685 1.551", "O 0.950 1.460 0.189", "O -1.395 0.015 0.803", "S -0.279 1.932 3.312", "Ge -2.088 3.137 2.554", "F 0.096 -3.385 -0.799", "O -1.436 -1.562 -1.302", "O 2.012 -2.103 -0.163", "O 2.036 -0.059 -1.783", "O -0.296 -0.274 -3.202", "H 1.022 -1.157 2.694", "H 0.526 2.280 -0.113", "H -2.066 -0.268 1.448", "H -2.168 4.267 3.585", "H -3.308 2.211 2.582", "H -1.749 3.627 1.142", "H 0.621 -0.184 -2.845", "H -1.420 -0.950 -0.503", "H 1.162 -2.711 -0.449", "H -0.803 -2.372 -1.087", "H 1.754 -1.611 0.672", "H 2.111 -1.375 -0.860", "H 1.716 0.592 -1.109", "H 2.876 0.284 -2.124", "H -0.213 -0.797 -4.015", "H -1.016 -1.050 -2.090"], "saddle 1": ["O -1.355 -1.363 -0.340", "Ge -0.003 -0.735 0.723", "O -0.783 0.850 1.129", "O 1.214 -0.613 -0.603", "S 0.301 -2.213 2.332", "Ge -0.950 -3.973 1.594", "F 1.695 0.286 1.861", "O 1.630 1.935 -1.392", "O -0.933 2.249 -1.064", "O 2.605 2.282 1.020", "O -1.864 0.327 -2.410", "H -2.193 -1.470 0.138", "H -0.288 1.321 1.821", "H 1.570 0.953 -1.246", "H -0.421 -4.428 0.228", "H -0.689 -5.016 2.690", "H -2.427 -3.560 1.536", "H 0.926 -1.152 -1.359", "H 2.125 2.077 -2.215", "H 2.300 2.313 0.062", "H 0.049 2.269 -1.309", "H -1.366 1.527 -1.685", "H -0.939 1.806 -0.149", "H 2.147 1.286 1.463", "H 2.209 3.048 1.470", "H -2.817 0.365 -2.585", "H -1.741 -0.370 -1.711"], "intermediate 1": ["O -1.273 -1.332 -0.266", "Ge 0.114 -0.683 0.801", "O -0.800 0.863 1.162", "O 1.238 -0.612 -0.627", "S 0.311 -2.279 2.338", "Ge -0.998 -3.954 1.537", "F 1.615 0.200 1.782", "O 1.656 1.921 -1.362", "O -0.948 2.216 -1.036", "O 2.568 2.308 0.963", "O -1.799 0.256 -2.361", "H -2.110 -1.394 0.221", "H -0.348 1.383 1.847", "H 1.584 0.931 -1.234", "H -0.492 -4.392 0.157", "H -0.784 -5.055 2.589", "H -2.465 -3.502 1.495", "H 0.848 -1.100 -1.371", "H 2.183 2.080 -2.162", "H 2.258 2.293 -0.026", "H 0.026 2.266 -1.280", "H -1.355 1.475 -1.658", "H -0.944 1.770 -0.114", "H 2.180 1.432 1.370", "H 2.144 3.066 1.406", "H -2.752 0.256 -2.542", "H -1.656 -0.413 -1.631"], "saddle 2": ["O -0.449 2.605 -0.108", "Ge -0.471 1.518 -1.558", "O 0.758 0.173 -1.633", "O -1.711 1.650 -2.850", "S -2.053 0.110 -0.371", "Ge -1.733 -1.951 -1.323", "F 0.680 2.647 -2.471", "O 0.995 1.528 1.937", "O 2.002 -0.389 0.548", "O -0.884 -0.430 2.238", "O 0.919 -2.466 1.722", "H -0.014 3.443 -0.344", "H 1.457 0.411 -2.268", "H -1.371 2.209 -3.569", "H -2.941 -2.774 -0.856", "H -0.408 -2.512 -0.808", "H -1.738 -1.704 -2.834", "H 1.509 -0.229 -0.336", "H -0.327 -1.241 2.152", "H 1.501 2.158 2.472", "H 0.501 2.045 1.250", "H 1.712 0.385 1.152", "H 1.638 -1.236 0.963", "H -1.393 -0.174 0.963", "H -0.234 0.301 2.371", "H 1.435 -2.898 2.423", "H 0.616 -3.180 1.136"], "intermediate 2": ["O 1.275 1.669 -1.527", "Ge -0.045 1.842 -0.317", "O -0.701 0.328 0.380", "O -0.293 3.378 0.558", "S 1.907 1.631 1.382", "Ge 0.884 0.741 3.259", "F -1.367 2.101 -1.533", "O -1.227 -2.996 -1.305", "O 0.662 -1.852 -0.023", "O -2.871 -0.822 -0.795", "O 2.360 -0.874 -1.658", "H 0.940 1.870 -2.419", "H -1.542 0.039 -0.064", "H -1.053 3.857 0.186", "H 1.905 0.942 4.384", "H -0.370 1.599 3.423", "H 0.612 -0.728 2.943", "H -1.925 -2.313 -1.161", "H -0.039 -2.400 -0.546", "H 3.272 -0.858 -1.326", "H -1.569 -3.811 -0.904", "H 1.388 -1.533 -0.684", "H 0.166 -1.006 0.237", "H -3.243 -0.380 -1.575", "H -3.626 -0.955 -0.198", "H 2.437 0.465 0.949", "H 2.062 0.067 -1.665"], "saddle 3": ["O 1.223 1.674 -1.557", "Ge -0.186 1.875 -0.485", "O -0.746 0.382 0.291", "O -0.271 3.355 0.484", "S 2.017 1.553 1.462", "Ge 0.915 0.704 3.277", "F -1.481 2.168 -1.680", "O -1.200 -3.028 -1.220", "O 0.672 -1.797 -0.002", "O -2.876 -0.855 -0.800", "O 2.344 -0.853 -1.675", "H 1.028 1.996 -2.455", "H -1.584 0.031 -0.124", "H -1.032 3.899 0.215", "H 1.901 0.715 4.454", "H -0.249 1.676 3.493", "H 0.459 -0.714 2.922", "H -1.911 -2.353 -1.106", "H -0.025 -2.378 -0.496", "H 3.258 -0.824 -1.351", "H -1.525 -3.830 -0.780", "H 1.392 -1.496 -0.680", "H 0.169 -0.949 0.221", "H -3.249 -0.445 -1.599", "H -3.631 -0.967 -0.198", "H 2.552 0.377 1.072", "H 2.035 0.084 -1.682"], "the products' complex": ["O 2.930 2.119 -0.615", "Ge 1.236 1.696 -0.417", "O 0.631 0.539 -1.623", "O 1.040 1.303 1.269", "S 1.659 -2.511 -1.610", "Ge 2.274 -2.329 0.581", "F 0.233 3.099 -0.809", "O -2.495 2.164 -0.097", "O -1.476 0.688 1.967", "O -1.940 0.083 -1.422", "O -1.966 -1.649 0.542", "H 3.188 2.219 -1.547", "H 1.083 -0.342 -1.614", "H 0.108 1.063 1.532", "H 3.109 -1.051 0.724", "H 3.066 -3.587 0.962", "H 0.936 -2.240 1.324", "H -2.235 0.959 -0.929", "H -1.683 0.680 2.914", "H -2.755 -2.202 0.661", "H -2.211 1.796 0.776", "H -1.699 -0.207 1.624", "H -1.792 2.793 -0.338", "H -1.990 -0.651 -0.726", "H -0.953 0.219 -1.594", "H 2.910 -2.389 -2.104", "H -1.210 -2.260 0.569"], "intermediate 3": ["O -0.753 1.187 0.438", "Ge -1.225 0.210 -1.023", "O -2.502 -1.016 -0.736", "O 0.019 -1.253 -0.316", "S 0.024 0.242 -2.853", "Ge -0.743 2.076 -3.961", "F -2.443 1.509 -1.527", "O 2.638 -0.507 -0.093", "O 0.836 -0.546 3.604", "O 1.451 1.013 1.699", "O -0.715 -2.220 2.062", "H 0.559 1.126 1.196", "H -1.170 2.064 0.420", "H 0.982 -1.022 -0.258", "H -2.174 1.828 -4.452", "H 0.245 2.153 -5.137", "H -0.632 3.308 -3.055", "H 0.287 -1.229 3.148", "H 2.034 0.492 1.067", "H 3.285 -1.173 0.191", "H -3.369 -0.642 -0.963", "H 1.588 -1.024 3.988", "H -0.250 -1.633 0.569", "H -0.588 -3.179 2.154", "H 1.251 0.387 2.504", "H -1.666 -2.077 2.202", "H 3.029 -0.071 -0.869"]}, "run_times": ["search by a learned potential (OrbMol-v2) plus a model of solvation (27 atoms): 1,298 s on 32 vCPUs (AMD EPYC).", "convergence of saddles, with the descents to their ends, by B3LYP-D4 in C-PCM water, in PySCF, 8 runs (27 atoms): 439 to 1,038 s each on 8 vCPUs (AMD EPYC, Intel Xeon).", "relaxation of the lowest candidates by B3LYP-D4 in C-PCM water, in PySCF, 5 runs (27 atoms): 501 to 783 s each on 8 vCPUs (AMD EPYC, Intel Xeon).", "vibrations by B3LYP-D4 in C-PCM water, in PySCF, 8 runs (27 atoms): 667 to 985 s each on 32 vCPUs (AMD EPYC, Intel Xeon).", "def2-TZVPD single points in PySCF, in four functionals in SMD water, and in ωB97M-V also in C-PCM and a vacuum, 12 runs (27 atoms): 450 to 999 s each on 8 vCPUs (AMD EPYC, Intel Xeon).", "search by a learned potential (OrbMol-v2) plus a model of solvation, 2 runs (12 to 15 atoms): 49 to 392 s each on 16 vCPUs (AMD EPYC).", "relaxation of the lowest candidates by B3LYP-D4 in C-PCM water, in PySCF, 5 runs (2 to 15 atoms): 12 to 239 s each on 4 vCPUs (AMD EPYC, Intel Xeon).", "vibrations by B3LYP-D4 in C-PCM water, in PySCF (12 atoms): 142 s on 16 vCPUs (Intel Xeon).", "vibrations by B3LYP-D4 in C-PCM water, in PySCF, 4 runs (2 to 15 atoms): 7 to 311 s each on 4 vCPUs (AMD EPYC).", "search by a learned potential (OrbMol-v2) plus a model of solvation, 3 runs (2 to 8 atoms): 11 to 182 s each on 4 vCPUs (AMD EPYC).", "def2-TZVPD single points in PySCF, in four functionals in SMD water, and in ωB97M-V also in C-PCM and a vacuum, 5 runs (2 to 15 atoms): 11 to 189 s each on 4 vCPUs (AMD EPYC)."]}